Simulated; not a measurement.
{"formula": "CoFeF6", "space_group": "P-1", "property": "Bader charges", "method": {"name": "r²SCAN+U (U = 2.3 eV on Co and 2.5 eV on Fe), with Bader's analysis of the density", "program": "our DFT code", "known_error": "In our tests on over 100 crystals, our DFT code's and VASP's mean charges of an element differed by 0.01 e in the median, and by about 0.3 e at most, in perchlorates, where our DFT code's match a calculation with all the electrons."}, "notes": ["A Bader charge is not an oxidation state: in a salt it's usually smaller, and in an alloy it also counts how the atoms share the space.", "Our own script averages the atoms' charges, and gives any maximum of the density on a bond between two like atoms of a non-metal or metalloid to those atoms.", "The remaining notes are on the crystal's structure and ground state.", "In our tests on five chlorides and bromides, the gap in r²SCAN with a U was up to 1.5 eV too narrow. We have tested no fluoride, whose gap may be several eV too narrow.", "r²SCAN+U can choose the wrong magnetic order, or give one to a crystal that really has none.", "With a U, an order of the d orbitals can distort a crystal far more than it really does."], "structure": {"cell": {"a": 5.015, "b": 5.047, "c": 5.318, "alpha": 62.34, "beta": 62.09, "gamma": 60.72}, "sites": [["Co", "1a", 0, 0, 0], ["Fe", "1h", 0.5, 0.5, 0.5], ["F", "2i", 0.1357, 0.3572, 0.7534], ["F", "2i", 0.2448, 0.8586, 0.2522], ["F", "2i", 0.3641, 0.7505, 0.7486]], "relaxed_in": "r²SCAN+U (U = 2.3 eV on Co and 2.5 eV on Fe)", "starting_structure": "a calculated one from the Open Quantum Materials Database"}, "values": {"mean_charges_e": {"Co": 2.04, "Fe": 2.18, "F": -0.7}, "mean_basin_volumes_Å3": {"Co": 7.1, "Fe": 7.1, "F": 14.1}}, "ground_state": {"method": "r²SCAN+U", "program": "our DFT code", "energy_above_hull_meV_per_atom": 2, "magnetic_order": "ferrimagnetic"}, "notes_on_the_results": {"notes": ["The remaining notes are on the crystal's structure and ground state.", "The crystal's relaxation began in space group R-3 with 8 atoms in the primitive cell, and didn't keep that symmetry."]}, "run_times": {"this_property": ["Our DFT code, r²SCAN+U single point with Bader charges (8 atoms, 448 k-points, spin-polarised): 28 s on 16 vCPUs (AMD EPYC)."]}}